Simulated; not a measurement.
{"formula": "NaBa3NbS6", "space_group": "R-3c", "property": "electric field gradients and quadrupole couplings", "method": {"name": "r²SCAN+rVV10", "program": "dft", "known_error": "In our tests on 74 crystals, 83 quadrupole couplings of various elements lay typically 10% from the measured ones, and within 25% four times in five, though small ones can be far off."}, "notes": ["The gradients are for atoms at rest. Vzz is the tensor's principal value of largest size. A coupling is the size of eQVzz/h, for the isotope's tabulated quadrupole moment Q (Stone, IAEA, INDC(NDS)-0833, 2021).", "The remaining notes are on the crystal's structure and ground state.", "The gap in r²SCAN+rVV10 is typically 20 to 30% too narrow, by our tests."], "structure": {"cell": {"a": 11.896, "c": 14.076}, "sites": [["Na", "6a", 0, 0, 0.25], ["Ba", "18e", 0.3709, 0, 0.25], ["Nb", "6b", 0, 0, 0], ["S", "36f", 0.0244, 0.1796, 0.3966]], "relaxed_in": "r²SCAN+rVV10", "starting_structure": "a guess, made by putting other elements into another crystal's structure, and relaxing or resizing it with learned potentials"}, "values": {"sites": {"Na": {"Vzz_1e21_V_per_m2": -0.79, "asymmetry": 0.0, "Vzz_axis": "along c", "isotope": "23Na", "quadrupole_coupling_size_MHz": 1.99, "highest_NQR_line_MHz": 0.994}, "Ba": {"Vzz_1e21_V_per_m2": -7.06, "asymmetry": 0.56, "isotope": "137Ba", "quadrupole_coupling_size_MHz": 40.3, "highest_NQR_line_MHz": 21.2}, "Nb": {"Vzz_1e21_V_per_m2": -0.43, "asymmetry": 0.0, "isotope": "93Nb", "quadrupole_coupling_size_MHz": 3.35, "highest_NQR_line_MHz": 0.559}, "S": {"Vzz_1e21_V_per_m2": 2.3, "asymmetry": 0.41, "isotope": "33S", "quadrupole_coupling_size_MHz": 3.86, "highest_NQR_line_MHz": 1.98}}}, "ground_state": {"method": "r²SCAN+rVV10", "program": "dft", "energy_above_hull_meV_per_atom": 0, "magnetic_order": "none"}, "run_times": {"this_property": ["r²SCAN+rVV10 single point with electric field gradients (22 atoms, 80 k-points): 24 s on 16 vCPUs (Intel Xeon)."]}}